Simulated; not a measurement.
{"formula": "YSc2Ga", "space_group": "Cmcm", "property": "electric field gradients and quadrupole couplings", "method": {"name": "r²SCAN", "program": "dft", "known_error": "In our tests on 74 crystals, none a known magnet or with a U, 83 quadrupole couplings lay typically 10% from the measured ones, but small ones can be far off, and in four salts with nearly degenerate d orbitals Fe's Mössbauer splittings were mostly 1.6 to 3 times too large."}, "notes": ["The gradients are for atoms at rest. Vzz is the tensor's principal value of largest size. A coupling is the size of eQVzz/h, for the isotope's tabulated quadrupole moment Q (Stone, IAEA, INDC(NDS)-0833, 2021).", "The gradients are those of the magnetic state, whose order, uneven filling of the orbitals or slight distortion can give a site a gradient or an asymmetry that the structure's symmetry forbids. Where it makes a site's atoms differ, the largest is given. An NQR line leaves out the hyperfine field of that order, which would split it.", "The remaining notes are on the crystal's structure and ground state.", "r²SCAN can give a metal moments that are too large, or that the real one lacks, and can choose the wrong order."], "caution": "Some of these results are doubtful; see the notes after them.", "structure": {"cell": {"a": 3.648, "b": 11.711, "c": 9.082}, "sites": [["Y", "4c", 0, 0.0527, 0.25], ["Sc", "8f", 0, 0.3591, 0.0455], ["Ga", "4c", 0, 0.757, 0.25]], "relaxed_in": "r²SCAN", "starting_structure": "a calculated one from the Alexandria database"}, "values": {"sites": {"Y": {"Vzz_1e21_V_per_m2": 2.54, "asymmetry": 0.18}, "Sc": {"Vzz_1e21_V_per_m2": -0.88, "asymmetry": 0.39, "isotope": "45Sc", "quadrupole_coupling_size_MHz": 4.66, "highest_NQR_line_MHz": 0.983}, "Ga": {"Vzz_1e21_V_per_m2": 7.39, "asymmetry": 0.16, "Vzz_axis": "along a", "isotope": "69Ga", "quadrupole_coupling_size_MHz": 30.5, "highest_NQR_line_MHz": 15.3}}}, "ground_state": {"method": "r²SCAN", "program": "dft", "energy_above_hull_meV_per_atom": 59, "magnetic_order": "ferromagnetic"}, "notes_on_the_results": {"notes": ["By Löwdin's projections, Ga's p orbital along the axis of Vzz holds 0.81 electrons, and the two across it 1.05 each on average. These counts move charge from anions to cations, so they compare only between sites with like neighbours, and to about 0.03 electron. In our tests such counts followed large changes of a gradient, but not always those of about 10%.", "At Y and Sc, a coarser mesh of k-points may change the gradient by up to a quarter, or by 0.04 × 10²¹ V/m² where it is small.", "The remaining notes are on the crystal's structure and ground state.", "The crystal's relaxation moved far from the starting structure."]}, "run_times": {"this_property": ["r²SCAN single point with electric field gradients, 2 runs (8 atoms, spin-polarised): 44 s (2,100 k-points) and 54 s (960 k-points) on 16 vCPUs.", "r²SCAN single point (8 atoms, 432 k-points, spin-polarised): 50 s on 16 vCPUs (Intel Xeon).", "Together these used 39 vCPU-minutes."]}}